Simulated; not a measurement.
{"formula": "EuPtAl2Ge", "space_group": "I4mm", "property": "orbital make-up of the electronic states", "method": {"name": "r²SCAN, with Löwdin's projections of the states", "program": "our DFT code", "known_error": "In our tests on 61 crystals, our DFT code and VASP agreed within 0.05 eV on a centre and 1 point on a share nine times in ten, but another choice of orbitals often changes a share by 10 to 60% of itself, and typically moves a centre by 0.1 eV, or by 0.3 for an early metal's d and 0.7 for a metal's p."}, "notes": ["Our DFT code projects the states on free atoms' orbitals, made orthogonal by Löwdin's method, and our own script averages over energy, so counts and shares are approximate.", "A shell's centre is the mean energy of the middle 80% of its filled states, over all its element's atoms, and its marks are the means around their 10% and 90% points. Its count includes its share of the bonds, so a formally empty shell has one too.", "Energies are from the Fermi level, and states are counted down to −12 eV, or −17 for Eu 5d, Al 3p, Ge 4s and Ge 4p. A shell may have gaps between its marks, so its centre is a mean and needn't be a level. Weight in a distant band can pull a mark far out, and the centre too.", "Densities of states are of both spins, and are converged to about 5%, except beside narrow peaks and in dips. Those at the Fermi level are averaged over about 0.1 eV, so beside a steep edge they take in its tail.", "The rest of the states lies in shells that aren't named, such as most elements' outer s, or in no orbital, as between the atoms. Most metals' empty p shells aren't projected on, so their neighbours' counts and shares take in part of that weight.", "The d shell of Eu is wide enough to take in part of the neighbours' states, so its weight in the filled states and at the Fermi level can be too high.", "These states are calculated without spin–orbit coupling, which would split Eu 4f and Pt 5d.", "The remaining notes are on the crystal's structure and ground state.", "r²SCAN puts Eu's filled 4f levels too high, which narrows the gap of a compound of divalent Eu or closes it, and its volume can be 5% too small. It also binds trivalent Eu too weakly, by about 0.6 eV for each Eu atom beyond its usual error, in our test against measurement.", "r²SCAN can choose the wrong magnetic order in a metal."], "structure": {"cell": {"a": 4.219, "c": 10.979}, "sites": [["Eu", "2a", 0, 0, 0], ["Pt", "2a", 0, 0, 0.3573], ["Al", "4b", 0, 0.5, 0.2418], ["Ge", "2a", 0, 0, 0.5876]], "relaxed_in": "r²SCAN", "starting_structure": "a guess, made by putting other elements into another crystal's structure, and relaxing or resizing it with learned potentials"}, "values": {"filled_shells": {"Eu 5d": {"electrons_per_atom": 1.8, "centre_eV": -3.25, "lower_mark_eV": -8.4, "upper_mark_eV": -0.5}, "Eu 4f": {"electrons_per_atom": 6.8, "centre_eV": -0.37, "lower_mark_eV": -0.6, "upper_mark_eV": -0.2}, "Pt 5d": {"electrons_per_atom": 9.0, "centre_eV": -4.15, "lower_mark_eV": -5.4, "upper_mark_eV": -2.5}, "Al 3p": {"electrons_per_atom": 2.0, "centre_eV": -3.91, "lower_mark_eV": -8.6, "upper_mark_eV": -0.8}, "Ge 4s": {"electrons_per_atom": 1.3, "centre_eV": -8.83, "lower_mark_eV": -10.5, "upper_mark_eV": -4.0}, "Ge 4p": {"electrons_per_atom": 3.0, "centre_eV": -3.04, "lower_mark_eV": -6.3, "upper_mark_eV": -1.0}}, "states_at_the_fermi_level_per_eV_per_atom": 0.53, "mean_states_per_eV_per_atom_in_ranges_from_the_fermi_level": {"−1.5 to 0 eV": 1.24, "−0.3 to 0 eV": 1.37, "0 to 0.3 eV": 0.41, "0 to 1.5 eV": 0.3}, "shares_at_the_fermi_level_percent": {"Eu 4f": 38, "Al 3p": 18, "Eu 5d": 16, "Ge 4p": 12, "Pt 5d": 7, "Ge 4s": 1, "the rest": 9}, "states_at_the_fermi_level_per_eV_per_atom_of_its_element": {"Eu 5d": 0.42, "Eu 4f": 1.0, "Pt 5d": 0.18, "Al 3p": 0.24, "Ge 4s": 0.017, "Ge 4p": 0.31}}, "ground_state": {"method": "r²SCAN", "program": "our DFT code", "energy_above_hull_meV_per_atom": 0, "magnetic_order": "antiferromagnetic"}, "notes_on_the_results": {"notes": ["Within 1.5 eV of the Fermi level the density of states, per eV and atom and averaged over about 0.1 eV, is highest (4.88) at −0.35 eV. It stays above half of that from −0.47 to −0.23 eV. Within 1.5 eV of the Fermi level it is lowest (0.20) at +0.85 eV.", "The remaining notes are on the crystal's structure and ground state.", "Spin–orbit coupling takes the ground state's density of states at the Fermi level from 0.53 to 0.67 per eV per atom."]}, "run_times": {"this_property": ["Our DFT code, r²SCAN single point with density of states (10 atoms, 294 k-points, 1,859-point k-mesh for the density of states, spin-polarised): 2.5 min on 16 vCPUs (Intel Xeon)."]}}